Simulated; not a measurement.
{"formula": "BaCu2F8", "space_group": "C2", "property": "spin–orbit splittings at the band edges", "method": {"name": "r²SCAN with spin–orbit coupling", "program": "dft", "known_error": "In our tests on 11 semiconductors with no atom heavier than tellurium, r²SCAN's split-off energies were typically 5% under the measured ones (in Carrier and Wei, arXiv:cond-mat/0403409), while its gaps are usually too narrow, and its spin splittings have had only one test against measurement (Sakano et al., arXiv:1205.3005)."}, "notes": ["The bands, and so the gap, were made self-consistent with spin–orbit coupling, with no atom moved.", "Coordinates of k are in the reciprocal axes of the conventional cell.", "The remaining notes are on the crystal's structure and ground state.", "In our tests on oxides and fluorides of Cu or Ag that is beyond divalent, the gap in r²SCAN was typically 45 to 65% narrower than HSE06's, which may itself be too wide."], "caution": "The crystal's structure or ground state is in some doubt; see the notes after the results.", "values": {"r²SCAN_gap_without_the_coupling_eV": 1.67, "r²SCAN_gap_with_the_coupling_eV": 1.66, "valence_top_at": "near k = (0.42, 0.08, −0.08)", "conduction_bottom_at": "near k = (0.5, 0, 0.13)", "valence_spin_splitting_meV": 8, "conduction_spin_splitting_meV": 2}, "structure": {"cell": {"a": 7.747, "b": 7.661, "c": 6.87, "beta": 123.14}, "sites": [["Ba", "2a", 0, 0, 0], ["Cu", "2b", 0, 0.2176, 0.5], ["Cu", "2b", 0, 0.7172, 0.5], ["F", "4c", -0.0641, 0.7206, 0.2113], ["F", "4c", 0.1285, 0.3803, 0.7123], ["F", "4c", 0.1275, 0.0548, 0.7117], ["F", "4c", 0.235, 0.2106, 0.3934]], "relaxed_in": "r²SCAN", "starting_structure": "a calculated one from the Open Quantum Materials Database"}, "ground_state": {"method": "r²SCAN", "program": "dft", "energy_above_hull_meV_per_atom": 77, "magnetic_order": "none"}, "notes_on_the_results": {"notes": ["Without the coupling, neither edge is a threefold level that lies clear of the other bands, so no split-off energy is given.", "Spins at the valence edge: the band's two branches lie 8.0 meV apart. The edge is a valley away from the k-points at which time reversal makes them meet, so it has no linear coefficient.", "Spins at the conduction edge: the band's two branches lie 2.1 meV apart. The edge is a valley away from the k-points at which time reversal makes them meet, so it has no linear coefficient.", "The remaining notes are on the crystal's structure and ground state.", "The crystal's relaxation moved far from the starting structure.", "Another structure of this formula, one built by analogy with a form of BaAu₂F₈, in space group I-4, lies 14 meV per atom below the crystal."]}, "run_times": {"this_property": ["r²SCAN+SOC single point with band energies (11 atoms, 60 k-points, with a search for the band edges over many further k-points): 41 s on 16 vCPUs (Intel Xeon)."]}}